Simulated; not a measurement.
{"formula": "Mg3P2", "space_group": "Ia-3", "property": "phonon spectrum", "method": {"name": "harmonic phonons by finite displacements in r²SCAN", "program": "The DFT code for the forces and phonopy 4.13 for the interpolation, with our own scripts for the force constants and sums", "known_error": "In our tests of r²SCAN on insulators without moments, the highest optical frequency at Γ, without any longitudinal shift, was typically 1.3% from the measured one (91 crystals) and the entropy at 298 K 1.2% (62), with nine in ten within about 6 and 4%, but one soft polar mode was 30% too low."}, "notes": ["The force constants are from frozen waves at 3 distinct wavevectors, on a superlattice that is at least 20 Å across.", "The LO–TO splitting is from Born charges and ε∞ found by perturbation theory with r²SCAN.", "The optical frequencies at Γ are without the shift of the longitudinal modes.", "The sums over the modes are given whether or not the crystal survives to each temperature, and leave out anharmonicity and thermal expansion.", "An instability between the calculated wavevectors could be missed, as could a weak one to a uniform strain.", "The Debye temperature is that of a Debye spectrum with the same mean frequency, and can lie far from the usual one, which rests on the sound waves.", "The dispersion's lines are in the reciprocal axes of the conventional cell, and run from Γ up to the wave that doubles the primitive cell. A point with * is interpolated, which is least sure for the lowest branches, and can make a real mode imaginary. At ζ = 0 the longitudinal modes have their shift for that direction. Only the lowest and the highest modes are listed, and … stands for the rest.", "The remaining notes are on the crystal's structure and ground state.", "The gap in r²SCAN is typically 20 to 30% too narrow, by our tests."], "values": {"has_imaginary_modes": false, "highest_frequency_cm-1": 411, "optical_frequencies_at_gamma_cm-1": [103, 104, 104, 104, 120, 120, 120, 127, 127, 130, 130, 130, 132, 132, 132, 149, 149, 149, 160, 160, 160, 162, 162, 164, 179, 179, 179, 182, 182, 182, 188, 188, 188, 197, 198, 198, 198, 198, 198, 198, 200, 200, 201, 201, 203, 219, 219, 219, 223, 223, 223, 227, 227, 227, 233, 239, 239, 239, 252, 252, 256, 256, 256, 260, 260, 260, 273, 273, 273, 290, 290, 290, 298, 298, 298, 301, 302, 302, 302, 310, 310, 310, 314, 314, 316, 316, 316, 322, 322, 322, 322, 322, 331, 334, 334, 334, 343, 343, 343, 346, 352, 352, 352, 353, 356, 356, 358, 358, 358, 376, 376, 376, 381, 381, 388, 388, 388], "highest_longitudinal_frequency_at_gamma_cm-1": 411, "frequencies_at_zone_boundary_cm-1": {"N": [67, 67, 84, 84, 95, 95, 110, 110, 113, 113, 118, 118, 124, 124, 129, 129, 138, 138, 147, 147, 151, 151, 155, 155, 156, 156, 167, 167, 171, 171, 175, 175, 192, 192, 194, 194, 195, 195, 200, 200, 203, 203, 206, 206, 208, 208, 214, 214, 217, 217, 219, 219, 220, 220, 224, 224, 226, 226, 231, 231, 246, 246, 261, 261, 264, 264, 271, 271, 272, 272, 278, 278, 286, 286, 289, 289, 295, 295, 296, 296, 300, 300, 305, 305, 310, 310, 315, 315, 320, 320, 322, 322, 330, 330, 333, 333, 340, 340, 342, 342, 345, 345, 348, 348, 351, 351, 357, 357, 359, 359, 361, 361, 368, 368, 376, 376, 395, 395, 405, 405], "H": [87, 87, 89, 89, 89, 96, 96, 96, 104, 114, 114, 114, 118, 118, 122, 123, 123, 123, 124, 124, 154, 164, 164, 164, 171, 171, 171, 177, 183, 183, 183, 188, 188, 188, 196, 196, 199, 199, 199, 202, 202, 202, 207, 207, 207, 209, 209, 211, 211, 211, 216, 216, 216, 216, 217, 217, 217, 226, 226, 226, 232, 232, 265, 265, 265, 271, 277, 286, 286, 288, 288, 288, 293, 293, 295, 295, 295, 296, 297, 297, 297, 302, 302, 302, 314, 316, 316, 316, 316, 316, 320, 320, 320, 325, 325, 325, 344, 344, 344, 347, 347, 347, 347, 347, 349, 349, 349, 350, 351, 354, 354, 355, 355, 355, 396, 396, 396, 402, 402, 402]}, "dispersion_cm-1": {"(ζ, 0, 0)": {"ζ = 0": [0, 0, 0, 103, 104, 104, 104, 120, 120, 120, 127, 127, 130, 130, 130, 132, 132, 133, 149, 149, 150, 160, 160, 160, 162, 162, 164, 179, 179, 179, 182, 182, "…", 358, 358, 358, 376, 376, 376, 381, 381, 388, 388, 388, 411], "ζ = 1/2*": [57, 57, 95, 98, 99, 99, 104, 106, 112, 114, 114, 117, 119, 122, 127, "…", 390, 395, 396, 399, 407], "ζ = 1": [87, 87, 89, 89, 89, 96, 96, 96, 104, 114, 114, 114, 118, 118, 122, 123, 123, 123, 124, 124, 154, 164, 164, 164, 171, 171, 171, 177, 183, 183, 183, 188, 188, 188, "…", 351, 354, 354, 355, 355, 355, 396, 396, 396, 402, 402, 402]}, "(ζ, ζ, 0)": {"ζ = 0": [0, 0, 0, 103, 104, 104, 104, 120, 120, 120, 127, 127, 130, 130, 130, 132, 132, 133, 149, 149, 150, 160, 160, 160, 162, 162, 164, 179, 179, 179, 182, 182, "…", 358, 358, 358, 376, 376, 376, 381, 381, 388, 388, 388, 411], "ζ = 1/4*": [36, 42, 70, 92, 100, 103, 105, 114, 115, 117, 122, 124, 127, 128, 129, "…", 380, 392, 394, 396, 409], "ζ = 1/2": [67, 67, 84, 84, 95, 95, 110, 110, 113, 113, 118, 118, 124, 124, 129, 129, 138, 138, 147, 147, 151, 151, 155, 155, 156, 156, 167, 167, 171, 171, "…", 361, 361, 368, 368, 376, 376, 395, 395, 405, 405]}, "(ζ, ζ, ζ)": {"ζ = 0": [0, 0, 0, 103, 104, 104, 104, 120, 120, 120, 127, 127, 130, 130, 130, 132, 132, 133, 149, 149, 150, 160, 160, 160, 162, 162, 164, 179, 179, 179, 182, 182, "…", 358, 358, 358, 376, 376, 376, 381, 381, 388, 388, 388, 411], "ζ = 1/2*": [78, 78, 78, 78, 79, 79, 79, 79, 124, 124, 124, 124, 135, 135, 135, 135, 143, 143, 143, 143, 152, 152, 152, 152, 170, 170, 170, 170, 180, 180, 180, 180, 182, 182, 182, 182, 199, 199, 199, 199, 203, 203, 203, 203, 209, 209, 209, 209, 219, 219, 219, 219, 222, 222, 222, 222, 224, 224, 224, 224, "…", 344, 344, 344, 344, 354, 354, 354, 354, 362, 362, 362, 362, 368, 368, 368, 368, 399, 399, 399, 399], "ζ = 1": [87, 87, 89, 89, 89, 96, 96, 96, 104, 114, 114, 114, 118, 118, 122, 123, 123, 123, 124, 124, 154, 164, 164, 164, 171, 171, 171, 177, 183, 183, 183, 188, 188, 188, "…", 351, 354, 354, 355, 355, 355, 396, 396, 396, 402, 402, 402]}}, "density_of_states": {"bin_width_cm-1": 25, "percent_of_modes": [0, 0, 1, 4, 6, 7, 6, 9, 13, 5, 6, 10, 9, 11, 8, 3, 2]}, "mean_frequency_cm-1": 245, "mean_frequency_by_element_cm-1": {"Mg": 238, "P": 255}, "debye_temperature_of_the_mean_frequency_K": 469, "widest_gap_cm-1": 0, "zero_point_energy_meV_per_atom": 45.5, "vibrational_free_energy_meV_per_atom": {"50 K": 45, "100 K": 44, "200 K": 32, "298 K": 12, "600 K": -93, "1000 K": -289}, "vibrational_entropy_J_per_K_mol_atoms": {"50 K": 1.1, "100 K": 5.6, "200 K": 16.1, "298 K": 24.3, "600 K": 40.6, "1000 K": 53.1}, "isochoric_heat_capacity_J_per_K_mol_atoms": {"50 K": 3.1, "100 K": 10.6, "200 K": 19.1, "298 K": 22.0, "600 K": 24.2, "1000 K": 24.7}, "isochoric_specific_heat_at_298_K_J_per_g_K": 0.815, "mean_on_site_force_constant_N_per_m": {"Mg": 91, "P": 135}, "rms_displacement_along_one_axis_at_298_K_Å": {"Mg": 0.1, "P": 0.089}, "rms_displacement_along_one_axis_at_0_K_Å": {"Mg": 0.059, "P": 0.051}}, "measured": ["Measured: standard entropy 77 J/(mol K) (298 K).", "Measured: standard entropy 77 J/(mol K), or 15.4 J/(K·mol of atoms) (298 K)."], "structure": {"cell": {"a": 12.011}, "sites": [["Mg", "48e", 0.1038, 0.1362, 0.6299], ["P", "8a", 0, 0, 0], ["P", "24d", 0.2737, 0, 0.25]], "relaxed_in": "r²SCAN", "starting_structure": "a measured one from the Crystallography Open Database"}, "ground_state": {"method": "r²SCAN", "program": "dft", "energy_above_hull_meV_per_atom": 0, "magnetic_order": "none"}, "notes_on_the_results": {"notes": ["The zone's boundary is listed only where a wave doubles the cell. The softest mode there has 53% of its kinetic energy on Mg and 47% on P, and moves the atoms mostly across the wavevector. P moves furthest.", "The spectrum has no gap wider than 6 cm⁻¹."]}, "run_times": {"this_property": ["r²SCAN single point (40 atoms, 32 k-points): 41 s on 4 vCPUs (AMD EPYC).", "r²SCAN single point, 18 runs: from 30 s (40 atoms, 32 k-points) to 64 s (80 atoms, 16 k-points) on 16 vCPUs (AMD EPYC), summing to 12 min.", "r²SCAN single point, 31 runs (80 atoms, 16 k-points): 39 to 56 s each on 16 vCPUs (AMD EPYC), summing to 25 min.", "r²SCAN DFPT permittivity and Born charges with their ground state (40 atoms, 3×3×3 k-mesh, further k-points of its own for the field's response): 58 s on 16 vCPUs (AMD EPYC).", "phonopy, phonon spectrum and thermal properties from given force constants (40 atoms): 11 s on 4 vCPUs (Intel Xeon).", "phonopy, phonon density of states from given force constants (40 atoms): 3 s on 4 vCPUs (Intel Xeon).", "phonopy, phonon dispersion from given force constants (40 atoms): 4 s on 4 vCPUs (Intel Xeon).", "Together these used 10 vCPU-hours."]}}